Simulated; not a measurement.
{"formula": "Ca2DyUO6", "space_group": "R3", "property": "relaxed structure and formation energy", "method": {"name": "r²SCAN+U (U = 1 eV on uranium)", "program": "our DFT code", "known_error": "On oxides and halides of Ce and uranium in our tests, it missed measured formation enthalpies by 0.04 eV per atom on average."}, "notes": ["A learned potential took the relaxation's first steps, and DFT finished it. No distortion of lower symmetry was looked for, except any that an order of spins or orbitals brings, so the crystal may be unstable against one.", "The values with spin–orbit coupling rest on a further run, with no atom moved and the spins started along c. All the others leave it out.", "The hull is built from a list of measured and predicted phases of these elements, in the same method. Most of those were relaxed by a learned potential and then loosely by DFT, which in a few left the potential's cell as it was.", "The energies of the metals with a U, and of O₂, F₂ and Cl₂, each have a shift that is fitted to measured formation enthalpies.", "A label such as Ca1 counts that element's sites, in the structure's order.", "Our list of phases has no other structure of this formula, so none was compared.", "Dy is calculated as trivalent, with its 4f electrons held in the core, so their moment and levels are left out. Its PAW file is pslibrary's, regenerated with an added f projector that was set by agreement with VASP.", "Holding 4f in the core leaves false steps in formation energy from one lanthanide to the next. In our tests against measurement, and relative to La₂O₃, the sesquioxides in plain r²SCAN are bound too weakly by 0.4 eV for each Pr, 0.25 for Nd and 0.1 for Sm, and too strongly by up to 0.1 for Tb to Er and 0.2 for Tm. Gd's and Lu's, with 4f in the valence, are 0.15 and 0.2 too weak on that scale. The steps are smaller in alloys. The energy above the hull mostly cancels these steps. A frozen 4f shell overstates the lanthanides' contraction. In our r²SCAN tests against measured cells, insulators' volumes were typically 2% too large with Pr or Nd and 1 to 2% too small with Dy to Tm, against 0.5% too large with Y, La or Lu.", "The moments on uranium are the spins alone, without the orbital moment, which opposes the spin and is usually as large or larger. The real moments on uranium, and their order, may be quite different, or they may vanish.", "Uranium has no stable isotope, so this crystal is radioactive.", "The formation energy isn't corrected for spin–orbit coupling.", "In our tests on UO₂, CeO₂ and CeF₃, the gap in r²SCAN+U was about 1 to 3 eV too narrow (against the measured gaps in Chen and Kaltsoyannis, J. Phys. Chem. C 126, 11426, 2022; Lukens et al., Chemical Science, 2023; and Itoh et al., Journal of Luminescence, 2009).", "With spin–orbit coupling a gap in r²SCAN+U is usually too narrow, so it needn't be nearer the real one than the gap without.", "Its values with spin–orbit coupling are our DFT code's without it, plus the changes that VASP finds in r²SCAN+U, since our DFT code can't add it with our PAW files that hold 4f electrons in the core.", "r²SCAN+U can choose the wrong magnetic order, or give one to a crystal that really has none."], "caution": "Some of these results are doubtful; see the notes after them.", "structure": {"cell": {"a": 5.826, "c": 14.972}, "sites": [["Ca", "3a", 0, 0, 0], ["Ca", "3a", 0, 0, 0.4963], ["Dy", "3a", 0, 0, 0.2186], ["U", "3a", 0, 0, 0.7141], ["O", "9b", 0.0563, 0.3489, 0.7834], ["O", "9b", 0.0631, 0.6956, 0.2873]], "relaxed_in": "r²SCAN+U (U = 1 eV on uranium)", "before_relaxation": {"source": "a calculated one from the Alexandria database", "space_group": "R3", "cell": {"a": 5.861, "c": 15.105}, "sites": [["Ca", "3a", 0, 0, 0], ["Ca", "3a", 0, 0, 0.4961], ["Dy", "3a", 0, 0, 0.2185], ["U", "3a", 0, 0, 0.7137], ["O", "9b", 0.0566, 0.3468, 0.7835], ["O", "9b", 0.0641, 0.6971, 0.2878]]}}, "values": {"formation_energy_eV_per_atom": -3.614, "energy_above_hull_meV_per_atom": 2, "band_gap_eV": 2.76, "gap_is_direct": true, "least_direct_gap_eV": 2.76, "density_g_per_cm3": 6.53, "volume_Å3_per_atom": 14.67, "magnetic_order_without_4f_moments": "ferromagnetic", "kind_of_order_is_decided_in_this_method": false, "net_moment_without_4f_moments_μB_per_formula_unit": 1.0, "band_gap_with_spin_orbit_eV": 2.42, "dimensions_of_bonding": 3, "is_polar": true, "nearest_neighbours_Å": {"U–O": 2.16, "Dy–O": 2.23, "Ca–O": 2.32}, "neighbours": {"Ca1": "6 O (3 at 2.32 and 3 at 2.47 Å) [CaO₆ octahedron, angles 75 to 112°]", "Ca2": "6 O (3 at 2.33 and 3 at 2.50 Å) [CaO₆ octahedron, angles 71 to 112°]", "Dy": "6 O (3 at 2.23 and 3 at 2.32 Å) [DyO₆ octahedron, angles 81 to 100°]", "U": "6 O (3 at 2.16 and 3 at 2.18 Å) [UO₆ octahedron, angles 83 to 99°]", "O1": "1 U at 2.16 Å, 1 Dy at 2.32 Å and 2 Ca at 2.33 and 2.47 Å", "O2": "1 U at 2.18 Å, 1 Dy at 2.23 Å and 2 Ca at 2.32 and 2.50 Å"}, "shortest_distances_of_other_pairs_Å": {"Ca–U": 3.26, "Ca–Dy": 3.27}, "lowest_mixture_of_other_formulas": [{"formula": "Ca2U2O7", "space_group": "P-1", "share_of_atoms": 0.55, "formation_energy_eV_per_atom": -3.559, "structure_is_by_analogy": true}, {"formula": "Dy2O3", "space_group": "Ia-3", "share_of_atoms": 0.25, "formation_energy_eV_per_atom": -4.0, "structure_is_from": "the Materials Project"}, {"formula": "CaO", "space_group": "Fm-3m", "share_of_atoms": 0.2, "formation_energy_eV_per_atom": -3.293, "structure_is_from": "the Materials Project"}], "energy_above_that_mixture_meV_per_atom": 2}, "notes_on_the_results": {"notes": ["Through its 6 O, Ca1 shares a face with 1 Dy, edges with 3 U, and corners with 6 Ca (Ca–O–Ca 120 to 122°) and 3 Dy. Through its 6 O, Ca2 shares a face with 1 U, edges with 3 Dy, and corners with 6 Ca (Ca–O–Ca 120 to 122°) and 3 U. Through its 6 O, Dy shares a face with 1 Ca, edges with 3 Ca, and corners with 3 Ca and 6 U. Through its 6 O, U shares a face with 1 Ca, edges with 3 Ca, and corners with 3 Ca and 6 Dy.", "The formation energy is relative to fcc Ca, hcp Dy (taken without spin, though weak 5d moments would lower that metal by about 20 meV per atom in r²SCAN with 4f frozen), uranium's fitted energy and O₂'s fitted energy.", "The magnetic order is undecided, since the lowest states are too close to rank with confidence.", "The gap depends on the order: in r²SCAN+U and on the same k-points, another state, with opposed spins and no net moment, has a gap that is 0.09 eV wider.", "Occupations of the f shells' natural orbitals, out of 1 for each spin, with U = 1 eV on uranium: U, majority 0.99, 0.23, 0.22 × 2, 0.08 × 3 and minority 0.17 × 3, 0.08 × 3, 0.00. These 5f orbitals are found without spin–orbit coupling, which would mix them, so the real states are combinations of them.", "The electrons with a U may settle in several states, and this is the lowest that a search found in this cell.", "The band gap is direct, at a point near k = (0, 0, 1.16). Both edges of the gap belong to the majority spin. The valence bands are as high at the zone-boundary point k = (0, 0, 1.5), to within 0.01 eV. Here k is in the reciprocal axes of the conventional cell.", "In VASP's r²SCAN+U, the gap with spin–orbit coupling is 2.40 eV, against 2.74 eV without it. Its band edges weren't searched for again with spin–orbit coupling, so its gap with that may be too wide. VASP's runs for spin–orbit coupling didn't start from its filling of the orbitals, and with a U they may have ended in others."]}, "run_times": {"relaxation_and_ground_state": ["The learned potential PET-OMat, first guess at the structure, which DFT may not use (10 atoms): 9 s on 4 vCPUs (Intel Xeon).", "Our DFT code, r²SCAN+U single point, 7 runs: from 13 s (10 atoms, 4×4×4 k-mesh, light settings) to 43 s (10 atoms, 4×4×4 k-mesh, spin-polarised) on 4 vCPUs (Intel Xeon), summing to 2.4 min.", "Our DFT code, r²SCAN+U single point, 5 runs (spin-polarised): from 14 s (20 atoms, 32 k-points, light settings) to 70 s (20 atoms, 196 k-points) on 16 vCPUs (Intel Xeon), summing to 2.8 min.", "Our DFT code, r²SCAN+U search for the lowest filling of the orbitals, 2 runs (10 atoms, 16 k-points, spin-polarised, light settings): 17 to 22 s each on 4 vCPUs (Intel Xeon).", "Our DFT code, r²SCAN+U relaxation (10 atoms, 4×4×4 k-mesh, spin-polarised, 7 steps): 50 s on 16 vCPUs (Intel Xeon).", "Our DFT code, r²SCAN+U single point with band energies, 2 runs (10 atoms, 392 k-points, spin-polarised): 31 s (bands at 27 k-points) and 40 s (bands at 83 k-points) on 16 vCPUs (Intel Xeon)."]}}